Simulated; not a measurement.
{"formula": "BaGaAlSe4", "space_group": "P4/nbm", "property": "Seebeck coefficient against doping and temperature", "of": {"carriers": "electrons"}, "method": {"name": "Boltzmann equation at a constant relaxation time, on r²SCAN's bands with spin–orbit coupling and without rVV10", "program": "The DFT code and BoltzTraP2 26.3.1", "known_error": "In our only tests with gaps over 1 eV in r²SCAN, on three oxides and TiCoSb, whose gaps reach 2.2 eV, it fell short of all 14 measured coefficients, typically by a third. Our checks add no k-points between the lines that a note describes, so a value can occasionally be off by several times what they show, above all where many bands cross near an edge, as in a supercell."}, "notes": ["Each mass is that of one parabolic band with as many electrons and the same conductivity or Seebeck coefficient.", "The values without an axis are for grains of all orientations side by side.", "While one sign of carrier conducts, the coefficient depends on how the relaxation time changes with energy, and not on its length. The second set of values has scattering in proportion to the density of states, which in doped crystals missed measurements by more, nearly always falling short, and sometimes had the wrong sign.", "Doping only moves the Fermi level in the static crystal's bands, which is crude at 10²¹ per cm³. Phonon drag and polarons are left out, and whether the crystal can be so doped or so heated isn't calculated.", "The remaining notes are on the crystal's structure and ground state.", "The gap in r²SCAN+rVV10 is typically 20 to 30% too narrow, by our tests."], "caution": "Some of these results are doubtful; see the notes after them.", "structure": {"origin_choice": 2, "cell": {"a": 8.032, "c": 6.203}, "sites": [["Ba", "2a", 0.25, 0.25, 0], ["Ga", "2d", 0.75, 0.25, 0.5], ["Al", "2c", 0.75, 0.25, 0], ["Se", "8m", 0.0876, 0.9124, 0.2482]], "relaxed_in": "r²SCAN+rVV10", "starting_structure": "a calculated one, made by putting other elements into a structure from the Materials Project or the Crystallography Open Database and relaxing it with the learned potential PET-OMat"}, "values": {"net_doping_per_cm3": [1e+18, 1e+19, 1e+20, 1e+21], "seebeck_coefficient_microvolt_per_K": {"300 K": [-358, -173, -49, null], "600 K": [-450, -256, -100, null], "900 K": [-511, -316, -149, null]}, "seebeck_coefficient_with_scattering_by_density_of_states_microvolt_per_K": {"300 K": [-313, -134, -25, null], "600 K": [-399, -207, -50, null], "900 K": [-448, -252, -78, null]}, "seebeck_coefficient_by_axis_microvolt_per_K": {"a": {"300 K": [-357, -172, -49, null], "600 K": [-449, -255, -100, null], "900 K": [-509, -314, -146, null]}, "c": {"300 K": [-360, -174, -49, null], "600 K": [-451, -258, -101, null], "900 K": [-513, -318, -152, null]}}, "conductivity_over_relaxation_time_1e18_per_ohm_m_s": {"300 K": [0.082, 0.81, 7.5, null], "600 K": [0.079, 0.79, 7.3, null], "900 K": [0.075, 0.75, 7.0, null]}, "conductivity_over_relaxation_time_by_axis_1e18_per_ohm_m_s": {"a": {"300 K": [0.065, 0.64, 5.8, null], "600 K": [0.062, 0.62, 5.7, null], "900 K": [0.059, 0.59, 5.4, null]}, "c": {"300 K": [0.12, 1.1, 11, null], "600 K": [0.11, 1.1, 11, null], "900 K": [0.11, 1.1, 10, null]}}, "fermi_level_above_the_conduction_band_bottom_eV": {"300 K": [-0.04, 0.03, 0.21, null], "600 K": [-0.14, -0.01, 0.2, null], "900 K": [-0.26, -0.08, 0.17, null]}, "conductivity_mass_in_electron_masses": {"300 K": [0.34, 0.35, 0.38, null], "600 K": [0.36, 0.36, 0.39, null], "900 K": [0.37, 0.38, 0.4, null]}, "seebeck_mass_in_electron_masses": {"300 K": [0.35, 0.35, 0.36, null], "600 K": [0.36, 0.36, 0.39, null], "900 K": [0.38, 0.39, 0.43, null]}, "highest_power_factor_over_relaxation_time_1e10_W_per_m_K2_s": {"300 K": 3.1, "600 K": 12, "900 K": 22}, "doping_at_that_power_factor_per_cm3": {"300 K": 5e+20, "600 K": 6e+20, "900 K": 6e+20}, "seebeck_coefficient_at_that_power_factor_microvolt_per_K": {"300 K": -31, "600 K": -60, "900 K": -84}, "with_a_coefficient_of_at_least_100_microvolt_per_K": {"highest_power_factor_over_relaxation_time_1e10_W_per_m_K2_s": {"300 K": 2.5, "600 K": 7.3, "900 K": 20}, "doping_at_that_power_factor_per_cm3": {"300 K": 2e+19, "600 K": 1e+20, "900 K": 3e+20}, "seebeck_coefficient_at_that_power_factor_microvolt_per_K": {"300 K": -133, "600 K": -100, "900 K": -100}}, "gap_of_these_bands_eV": 2.24}, "ground_state": {"method": "r²SCAN+rVV10", "program": "dft", "energy_above_hull_meV_per_atom": 6, "magnetic_order": "none"}, "notes_on_the_results": {"notes": ["The bands have a gap of 2.24 eV, against a gap of 2.38 eV without spin–orbit coupling.", "Within 0.3 eV of their bottom, the conduction bands have minima at Z (one valley). Valleys with a barrier of under 15 meV between them count as one. Where two bands cross, the interpolation can make the crossing look like a valley.", "The sums count the calculated bands' states within 1.2 eV of the band edges, with BoltzTraP2's limit on the Fermi function's argument (fd._FD_XMAX) set to 60. For the second set, our script finds the mean squared velocity at each energy in bins of 0.005 meV, on up to eight randomly shifted k-meshes.", "BoltzTraP2 interpolated the bands from 282 k-points that symmetry leaves distinct, and misses further points near the edges by about 1 meV. The crystal's lattice planes lie up to 8.0 Å apart, so each k-point near a band edge was put on a line of 16 across the zone, at right angles to those planes. As a check, the sums were repeated with lines of half as many, with other random shifts. That changes the given tables of Seebeck coefficients and conductivities by 1% or less, with a coefficient's size taken as at least 86 μV/K and at most 500.", "A null Seebeck coefficient at one doping is where the Fermi level would lie over 0.5 eV beyond the gap, which wasn't calculated.", "The highest power factor is sought among the dopings of 10¹⁷ to 10²¹ per cm³ that give the coefficient the carriers' own sign, and leave the Fermi level within 0.5 eV of the gap. At 300 and 600 K it is still rising at one of those limits. At 300, 600 and 900 K its coefficient is under 100 μV/K in size, so the carriers' own conduction of heat would leave a poor thermoelectric."]}, "run_times": {"this_property": ["r²SCAN single point, 2 runs (14 atoms): 12 s (24 k-points) and 20 s (96 k-points) on 4 vCPUs (AMD EPYC).", "r²SCAN single point with band energies (14 atoms, 24 k-points, bands at 59 k-points): 14 s on 16 vCPUs (AMD EPYC).", "r²SCAN single point with band energies (14 atoms, 24 k-points, bands at 20 k-points): 18 s on 4 vCPUs (AMD EPYC).", "r²SCAN+SOC single point with band energies, 3 runs (14 atoms, 24 k-points): from 12 s (bands at 18 k-points) to 30 s (bands at 41 k-points) on 16 vCPUs (AMD EPYC), summing to 70 s.", "r²SCAN+SOC single point with band energies (14 atoms, 24 k-points, bands at 192 k-points): 4.4 min on 16 vCPUs (Intel Xeon).", "BoltzTraP2, band interpolation and Boltzmann transport, 2 runs (14 atoms, 12 bands): 11 s (205 irreducible k-points) and 14 s (282 irreducible k-points) on 4 vCPUs (AMD EPYC).", "BoltzTraP2, band interpolation and search for valleys (14 atoms, 12 bands, 96 irreducible k-points): 3 s on 4 vCPUs (AMD EPYC).", "Together these used 98 vCPU-minutes."]}}